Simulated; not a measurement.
{"formula": "NdPO4", "space_group": "P2_1/c", "property": "relaxed structure and ground state", "method": {"name": "r²SCAN", "program": "our DFT code", "in_general": "The crystal is relaxed with density functional theory in our DFT code, a plane-wave PAW code, using r²SCAN, a meta-GGA functional, with spin. DFT starts from a learned potential's guess (PET-MAD or PET-OMat) where that lies near the starting structure, and from the starting structure too where the guess goes far. A few collinear magnetic orders are tried wherever a moment survives, and the relaxation keeps the starting symmetry unless such an order lowers it. All this is at 0 K, for perfectly ordered crystals, without zero-point energy, spin–orbit coupling, a Hubbard U or long-range dispersion forces.", "caveats": ["Holding 4f in the core leaves false steps in formation energy. Beyond La's own error against measurement, our sesquioxides in plain r²SCAN are bound too weakly by 0.4 eV for each Pr, 0.25 for Nd and 0.1 for Sm, and too strongly by up to 0.1 for Tb to Er and 0.2 for Tm.", "The steps are smaller in alloys. The energy above competing phases mostly cancels these steps. A frozen 4f shell overstates the lanthanides' contraction. In our r²SCAN tests against measured cells, insulators' volumes were typically 2% too large with Pr or Nd and 1 to 2% too small with Dy to Tm, against 0.5% too large with Y, La or Lu.", "Our PAW files hold the 4f electrons of Nd in the core, as those of a trivalent ion, so its 4f moments and levels are left out unless a method treats that shell by name."]}, "notes": ["Nd is calculated as trivalent, with its 4f electrons held in the core, so their moment and levels are left out. Its PAW file is pslibrary's, regenerated by Quantum ESPRESSO 7.5's atomic code with an added f projector that was set by agreement with VASP.", "Holding 4f in the core leaves false steps in formation energy. Beyond La's own error against measurement, our sesquioxides in plain r²SCAN are bound too weakly by 0.4 eV for each Pr, 0.25 for Nd and 0.1 for Sm, and too strongly by up to 0.1 for Tb to Er and 0.2 for Tm. Gd's and Lu's, with 4f in the valence, are 0.15 and 0.2 too weak on that scale. The steps are smaller in alloys. The energy above competing phases mostly cancels these steps. A frozen 4f shell overstates the lanthanides' contraction. In our r²SCAN tests against measured cells, insulators' volumes were typically 2% too large with Pr or Nd and 1 to 2% too small with Dy to Tm, against 0.5% too large with Y, La or Lu."], "values": {"volume_Å3_per_atom": 12.28, "density_g_per_cm3": 5.39, "formation_energy_eV_per_atom": -3.257, "band_gap_eV": 6.35, "least_direct_gap_eV": 6.4, "magnetic_order_without_4f_moments": "none"}, "structure": {"cell": {"a": 6.412, "b": 6.985, "c": 8.151, "beta": 126.19}, "sites": [["Nd", "4e", 0.183, 0.1575, 0.2823], ["P", "4e", 0.3096, 0.6621, 0.1969], ["O", "4e", 0.1176, 0.6677, 0.6185], ["O", "4e", 0.1914, 0.505, 0.2507], ["O", "4e", 0.3357, 0.6043, 0.0275], ["O", "4e", 0.4133, 0.2123, 0.1249]], "relaxed_in": "r²SCAN", "starting_structure": "a measured one from the Crystallography Open Database", "before_relaxation": {"space_group": "P2_1/c", "cell": {"a": 6.405, "b": 6.95, "c": 8.123, "beta": 126.33}, "sites": [["Nd", "4e", 0.1823, 0.1581, 0.2818], ["P", "4e", 0.309, 0.6626, 0.1963], ["O", "4e", 0.1172, 0.6669, 0.6185], ["O", "4e", 0.1928, 0.5046, 0.2498], ["O", "4e", 0.3326, 0.604, 0.0253], ["O", "4e", 0.4122, 0.2153, 0.1249]]}}, "measured": ["Measured at an unlisted temperature: a = 6.405 Å, b = 6.950 Å, c = 8.123 Å and β = 126.33° (Ni et al., American Mineralogist 80, 21, 1995; COD 9001650). The relaxed volume is 1.1% larger. In the measured cell, the relaxed fractional coordinates put every atom within 0.03 Å of its measured place."], "notes_on_the_results": {"notes": ["Relaxed NdPO₄: space group P2_1/c, 24 atoms in the primitive cell, 12.28 Å³ per atom, 5.39 g/cm³", "Neighbours: Nd has 9 O at 2.44 to 2.78 Å [1 more O at 3.21 Å]. P has 4 O (1 at 1.53, 2 at 1.54 and 1 at 1.55 Å). O1 has 1 P at 1.55 Å and 3 Nd (1 at 2.54, 1 at 2.64 and 1 at 2.78 Å). O2 has 1 P at 1.54 Å and 2 Nd at 2.45 and 2.49 Å. O3 has 1 P at 1.54 Å and 2 Nd at 2.45 and 2.53 Å. O4 has 1 P at 1.53 Å and 2 Nd at 2.44 and 2.49 Å.", "Formation energy: −3.257 eV per atom, from double hcp Nd (space group P6_3/mmc), black P (space group Cmce; measured enthalpies start from red P or else from white P, which lies higher) and O₂ molecules.", "Magnetism: no moments survive from a start with parallel spins. Nd's 4f moment is left out, since its 4f electrons are held in the core.", "Band gap (r²SCAN): 6.35 eV, indirect, from the zone-boundary point k = (0.5, 0, 0) to Γ. The least direct gap is 6.40 eV, at Γ. Here k is in the reciprocal axes of the conventional cell."]}, "run_times": {"this_calculation": ["The learned potential PET-OMat, first guess at the structure, which DFT may not use (24 atoms): 10 s on 4 vCPUs (Intel Xeon).", "Our DFT code, r²SCAN single point (24 atoms, 36 k-points, spin-polarised): 32 s on 4 vCPUs (AMD EPYC).", "Our DFT code, r²SCAN single point (24 atoms, 126 k-points): 10 s on 16 vCPUs (Intel Xeon).", "Our DFT code, r²SCAN relaxation (24 atoms, 36 k-points, 7 steps): 28 s on 16 vCPUs (AMD EPYC).", "Our DFT code, r²SCAN single point with band energies (24 atoms, 36 k-points, bands at 99 k-points): 11 s on 16 vCPUs (AMD EPYC).", "Our DFT code, r²SCAN single point with band energies (24 atoms, 36 k-points, bands at 10 k-points): 14 s on 4 vCPUs (AMD EPYC).", "Together these used 17 vCPU-minutes."]}}